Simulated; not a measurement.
{"formula": "AgCdInSe3", "space_group": "Cm", "property": "Bader charges", "method": {"name": "r²SCAN+rVV10, with Bader's analysis of the density", "program": "our DFT code", "known_error": "In our tests on over 100 crystals, our DFT code's and VASP's mean charges of an element differed by 0.01 e in the median, and by about 0.3 e at most, in perchlorates, where our DFT code's match a calculation with all the electrons."}, "notes": ["Sites are numbered by element in the order of the structure's list, and are given only where an element's atoms differ by 0.05 e or more.", "A Bader charge is not an oxidation state: in a salt it's usually smaller, and in an alloy it also counts how the atoms share the space.", "Our own script averages the atoms' charges, and gives any maximum of the density on a bond between two like atoms of a non-metal or metalloid to those atoms.", "The remaining notes are on the crystal's structure and ground state.", "r²SCAN+rVV10 puts Cu's and Ag's filled d levels too high, so such a compound's gap is typically 0.6 to 1.1 eV too narrow, and can close."], "values": {"mean_charges_e": {"Ag": 0.32, "Cd": 0.81, "In": 1.14, "Se": -0.76}, "charges_of_unlike_sites_e": {"Se1": -0.78, "Se2": -0.72, "Se3": -0.77}, "mean_basin_volumes_Å3": {"Ag": 24.0, "Cd": 22.1, "In": 21.4, "Se": 33.3}}, "structure": {"cell": {"a": 14.226, "b": 4.26, "c": 6.13, "beta": 115.66}, "sites": [["Ag", "2a", 0, 0, 0], ["Cd", "2a", 0.3338, 0, 0.3316], ["In", "2a", 0.662, 0, 0.6448], ["Se", "2a", 0.1647, 0, 0.9035], ["Se", "2a", 0.498, 0, 0.2452], ["Se", "2a", 0.8305, 0, 0.5821]], "relaxed_in": "r²SCAN+rVV10", "starting_structure": "a calculated one, made by putting other elements into a structure from the Materials Project or the Crystallography Open Database and relaxing it with the learned potential PET-OMat"}, "ground_state": {"method": "r²SCAN+rVV10", "program": "our DFT code", "energy_above_hull_meV_per_atom": 14, "magnetic_order": "none"}, "run_times": {"this_property": ["Our DFT code, r²SCAN+rVV10 single point with Bader charges (6 atoms, 243 k-points): 53 s on 4 vCPUs (AMD EPYC)."]}}